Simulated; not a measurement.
{"formula": "Fe3Si", "space_group": "Fm-3m", "property": "relaxed structure and ground state", "method": {"name": "revPBE", "program": "dft", "in_general": "The crystal is relaxed with density functional theory in a plane-wave PAW code, using revPBE, a GGA functional, with spin. DFT starts from a learned potential's guess (PET-MAD or PET-OMat) where that lies near the starting structure, and from the starting structure too where the guess goes far. A few collinear magnetic orders are tried wherever a moment survives, and the relaxation keeps the starting symmetry unless such an order lowers it. All this is at 0 K, for perfectly ordered crystals, without zero-point energy, spin–orbit coupling, a Hubbard U or long-range dispersion forces."}, "structure": {"cell": {"a": 5.635}, "sites": [["Fe", "4a", 0, 0, 0], ["Fe", "8c", 0.25, 0.25, 0.25], ["Si", "4b", 0.5, 0.5, 0.5]], "relaxed_in": "revPBE", "starting_structure": "a measured one from the Crystallography Open Database", "before_relaxation": {"space_group": "Fm-3m", "cell": {"a": 5.662}, "sites": [["Fe", "4a", 0, 0, 0], ["Fe", "8c", 0.25, 0.25, 0.25], ["Si", "4b", 0.5, 0.5, 0.5]]}}, "values": {"volume_Å3_per_atom": 11.18, "density_g_per_cm3": 7.26, "formation_energy_eV_per_atom": -0.291, "band_gap_eV": 0.0, "magnetic_order": "ferromagnetic", "net_spin_moment_μB_per_formula_unit": 5.13, "largest_atomic_spin_moment_μB": 2.57}, "measured": ["Measured at an unlisted temperature: a = 5.662 Å (Buschow et al., Journal of Magnetism and Magnetic Materials, 1983; COD 9015475). The relaxed volume is 1.4% smaller."], "notes_on_the_results": {"notes": ["Relaxed Fe₃Si: space group Fm-3m, 4 atoms in the primitive cell, 11.18 Å³ per atom, 7.26 g/cm³", "Neighbours: Fe1 has 8 Fe at 2.44 Å and 6 Si at 2.82 Å. Fe2 has 4 Si at 2.44 Å and 10 Fe (4 at 2.44 and 6 at 2.82 Å). Si has 14 Fe (8 at 2.44 and 6 at 2.82 Å). The shortest Si–Si distance is 3.98 Å.", "Formation energy: −0.291 eV per atom, from ferromagnetic bcc Fe (space group Im-3m) and Si (space group Fd-3m).", "Magnetism: ferromagnetic, with a net moment of 5.13 μB per formula unit (μ₀M = 1.336 T). The moments within atomic spheres, whose radii are about 0.4 of each atom's shortest bond and so grow with it, are Fe1 2.57, Fe2 1.38, Si −0.07 μB.", "This is the lowest state found from 14 collinear starts. On the structure relaxed from parallel spins, rougher runs with fewer k-points give the states these energies in meV per Fe, by the share of pairs that are opposed: parallel, 0; 1/4 of Fe1–Fe2 at 2.44 Å, half of Fe2–Fe2 at 2.82 Å and half of Fe1–Fe1 at 3.99 Å, +54; 1/4 of Fe1–Fe2 at 2.44 Å, 1/3 of Fe2–Fe2 at 2.82 Å and half of Fe1–Fe1 at 3.99 Å, +65. With each relaxed and with the full k-points, the best other state lies 50 meV per Fe higher. The list leaves out further states, from +115 up.", "Band gap (revPBE): none, so it is a metal. The density of states at the Fermi level, averaged over about 0.1 eV, is 0.64 per eV per atom. Its spin polarisation is 33%, in favour of the minority spin."]}, "run_times": {"this_calculation": ["revPBE single point, 18 runs: from 1 s (4 atoms, 9×9×9 k-mesh, light settings) to 23 s (8 atoms, 512 k-points, spin-polarised, light settings) on 4 vCPUs, summing to 2.9 min.", "revPBE single point (16 atoms, 500 k-points, spin-polarised): 24 s on 16 vCPUs (Intel Xeon).", "revPBE relaxation, 2 runs (4 atoms, spin-polarised): 9 s (1,024 k-points, 5 steps) and 51 s (17×17×17 k-mesh, 4 steps) on 4 vCPUs.", "revPBE relaxation, 2 runs (spin-polarised): 26 s (8 atoms, 500 k-points, 8 steps) and 43 s (16 atoms, 210 k-points, 7 steps) on 16 vCPUs.", "revPBE single point with band energies (4 atoms, 17×17×17 k-mesh, bands at 177 k-points, spin-polarised): 8 s on 4 vCPUs (AMD EPYC).", "Together these used 41 vCPU-minutes."]}}